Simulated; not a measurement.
{"film": "amorphous In–Ga–Zn oxide (In:Ga:Zn = 5:1:6)", "defect": "a proton", "series": "Protons in whole cells of amorphous In–Ga–Zn oxides, from film to film", "method": "Plane-wave PAW DFT in our DFT code, at the one k-point (¼, ¼, ¼) and at the film's own fixed lattice. r²SCAN found the structures, with the middle of a smooth cutoff at 330 eV in the searches and then at 540 eV. HSE06, DD-PBE0 and HISS are single points at those structures, at 510 eV. DD-PBE0 has 1/ε∞ = 0.256 of exact exchange, by the film's calculated ε∞, and HISS is a double range-separated hybrid. An even number of electrons was relaxed without spin, and then tested for a lower magnetic state in r²SCAN, but not in the hybrids. \"HSE06, relaxed\" has each structure converged again in HSE06. The search alone was at the k-point (½, ½, ½). A site is named by the metals about its O in the perfect film. The proton was relaxed from three starts on every O, and from more on the lower ones, with no anneal of the film. The hydride was relaxed in holes throughout the cell, and again about the lowest. A minimum or a hop wasn't kept if its atoms that move over 0.5 Å are 20 or more, and form a chain across the cell, and so join their own images. A glass can relax for good when it's disturbed. So at low or limiting minima the defect was undone and the film relaxed, and any gain of over 0.05 eV was added back there, and at each minimum that is nearer to that film than to the first. That test can miss a gain, so a low site may still owe some of its depth to one. It can also find a gain that a form hadn't taken, which puts that form too high. At −1, H was also searched throughout the cell as a hydroxyl beside two electrons that metals trap, mostly by drawing two metals together as the O between them made way. That search was at (¼, ¼, ¼), and passed over any form whose undoing left the glass itself lower. Each such form has its own correction for images. It had no hops, so how fast it arises is unknown. Hops between those minima were then tried in rounds, the likeliest to carry the flow first, by nudged elastic bands or from guessed saddles, and each saddle was converged and relaxed down both sides. It gets the lesser of their gains, and lies no lower than either. A converged elastic band also joins its own ends, at its top, and a low one that failed to was run longer, with twice the images. A band can step over a narrow saddle or a gain, or pass through a minimum or a hop that spans the cell, and so may join its ends too low. The search paired only minima whose O lie within 3.5 Å in the perfect film, and tried at most two hops between two O. But the film can shift two O together, so a last stage also allowed pairs whose O lie further apart, and any hop that was guessed to be low. It tried those that were likely to lower the way across, in up to six rounds. The long-range barrier is the top of the lowest way that was found from a site to its own periodic image, over the cell's lowest site, without the zero-point energy. The diffusivity D is that of one defect in equilibrium on the whole periodic network, as the mean of three axes. The search aims at the lowest way in any direction, so D is often that of one channel, which repeats from cell to cell. Rates are from harmonic transition-state theory with quantum modes and no thermal expansion, times Skodje and Truhlar's tunnelling factor for a parabolic barrier. A prefactor is one saddle's rate divided by exp(−barrier/kT), so it includes the zero-point energy, which the barrier leaves out. Every method's rate has r²SCAN's prefactor, in which any other mode within 15 cm⁻¹ of zero counts as 15. The modes are the whole cell's, at the search's settings. A site's share of the time includes its vibrations' free energy, and a rate from the lowest site counts only for that site's share. Only the sites and saddles that matter most were converged at 540 eV, and have their own hybrids and modes. The rest keep the search's energies, moved as those moved on average, though a hybrid can reorder them by a few tenths of an eV. A linear fit of ours, of the hybrids' energies to interatomic distances, then picked any further minima of charge +1 that a hybrid might put under the lowest, and up to three of those were converged too. One was passed over if it lay in another relaxed film, or if its own or a neighbour's undoing showed a gain in r²SCAN, or by that fit one of over half its depth in a hybrid. No value is the fit's. It also picked saddles to converge, where their assumed heights made a hybrid's way across seem too low or too high. A step's free energy is never taken as lower than that of either end. Where unconverged minima more than halved D in that way, the weightiest were converged too. A missed hop would make D too low, and a missed deeper site too high. A real film also has rarer and deeper sites than one cell, and other defects that trap, so fewer defects should move more slowly there. A formation energy has the Fermi level at the same method's conduction edge, with the atoms at rest, counts O from ½O₂ and H from ½H₂, and has Kumagai and Oba's correction for a charge's images, as the mean over the cell's converged structures at that charge. The level is the Fermi level at which the lowest forms that were found at the two charges tie, wherever they lie in the cell. It's counted from that edge, so one in the gap is negative. D at the edge is for the Fermi level at the conduction edge, if the proton freely becomes the cell's lowest hydride or, where that was searched, its lowest hydroxyl beside two trapped electrons, which are assumed not to move. It counts H's own three modes in each. A hydride can in fact hop, which may raise it by several decades where the (+1/−1) level is in the gap, while a lower form at −1 would lower it. In, Ga and Zn count as bonded to O within 2.65, 2.35 and 2.5 Å, and to H within 2.45, 2.2 and 2.25. A bond to O is broken or made if it passes that by 0.15 Å on both sides.", "film's_making": "The film is modelled by 7 cubic, periodic and stoichiometric cells of 162 atoms, with no surface and no hydrogen of their own. A learned potential cooled each from a melt, at 10 K/ps from 1,900 to 700 K, at no pressure. 1 more of this film's cells was dropped for beginning to crystallise. r²SCAN relaxed the cells to zero pressure, though a cube keeps a shear stress of about 1 GPa, and aged them: it put a vacancy (neutral, and +2) or a proton at each O, or a hydride beside each metal atom, relaxed, undid that and relaxed again, and kept any form that was over 0.04 eV lower with no O–O or metal–metal bond. A wider search can still find lower ones. A sputtered or ALD film isn't made so, and its structure may differ.", "known_errors": "In six cells of different compositions, r²SCAN's search went on with more starts at every O and about 70% more hops, but within its limits on which minima it pairs. That moved the barrier by at most 0.04 eV (3%), and D at 300 °C by at most 0.4 of a decade. An anneal by a learned potential, of 32 ps at up to 900 K, then led to a deeper site in two, by 0.12 and 0.18 eV (9 and 15% of the barrier, and about a decade in D), or in all six, by up to 0.5, if changes that span the cell count. In 14 cells the lowest site and the two weightiest saddles were converged again in a cell eight times as large, in r²SCAN at the lower cutoff and with no new search. The heights of 27 saddles moved by 0.12 eV (root mean square; 9% of the mean barrier), and by up to 0.3, while 1 didn't converge. None of those cells was of lowered density. Some of a site's depth in a hybrid may be a gain of the film's that r²SCAN lacks. The remaining tests were of single hops in such films. At the full cutoff and with opposite finite differences, 12 hops' r²SCAN prefactors moved by 0.08 of a decade (root mean square; 20%), but the harmonic approximation itself wasn't tested. At the same structures, 31 r²SCAN barriers differed in VASP by 0.05 eV (root mean square; 6%). Against the RPA at the same structures, 36 barriers of defects with H were on average 12% lower in r²SCAN, and 7 to 8% in HSE06 and DD-PBE0, while HISS's scattered by 12%. For 24 of bare vacancies, the root mean square difference was 5% in HSE06 and DD-PBE0, 10% in r²SCAN and 14% in HISS.", "lab_check": "For H⁺ in crystalline In₂O₃, HSE06's diffusivity at 450 °C was 6 times the measured one, within our bar of 30 times, but its activation energy was 44% (0.21 eV) too high, which misses our bar of 25%. In amorphous InGaZnO₄, HSE06's diffusivity (a geometric mean of eight cells) was off from four measured ones by a factor of 12 (from the logarithms' root mean square), within the bar of 30, being about 12 times too low at 100 °C and 19 times too high at 400. Its activation energy was 54% (0.44 eV) over the slope through those four, which misses the bar of 25%, and the other methods' were 46 to 68% over. The search was widened after the first comparison, in which HSE06 had a factor of 14 and 61%. The four are from one study, by way of a later paper's figure, of films rich in H whose ratio we took to be 1:1:1, and don't lie on one line: deuterium's slope up to 200 °C is 0.89 eV, and H's from 300 °C is 1.29. In crystalline ZnO, where we set no bar as measured slopes disagree, HSE06's diffusivity at 300 °C was about 85 times two measured ones, which traps may lower. Models of films' anneals and transistors' drift that were built on like calculations have missed their tests against measurements.", "cell": {"name": "cell 6", "atoms": "In30 Ga6 Zn36 O90", "side_Å": 12.75, "film's_density_g/cm³": 6.14, "defects_per_cm³": "5e+20"}, "search": "408 relaxations and 381 tried hops (21 of them in the last stage) gave 369 minima and 323 saddles that were kept. Of those, 8 sites and 20 tops were converged at 540 eV and kept, which in r²SCAN at 300 °C have 87% of the defect's time and 77% of the resistance. The main ones are given.", "lowest_sites": [{"site": "O 148 (In3)", "hydrogen": [{"nearest_O_Å": 0.992, "next_O_Å": 1.85, "between_those_O_Å": 2.81, "nearest_O's_metals": "In at 2.12 Å (5 O), In at 2.14 Å (5 O), In at 2.63 Å (6 O)", "Bader_charge_e": 0.64}], "film's_change": {"furthest_move": "O by 0.51 Å", "move_over_0.5_Å": "1 O"}, "over_the_lowest_eV": {"r²SCAN": 0.0, "HSE06": 0.12, "DD-PBE0": 0.12, "HISS": 0.16, "HSE06, relaxed": 0.13}, "share_of_the_defect's_time_in_r²SCAN": {"100 °C": "48%", "400 °C": "29%"}}, {"site": "O 119 (In2Zn2)", "hydrogen": [{"nearest_O_Å": 1.001, "next_O_Å": 1.65, "between_those_O_Å": 2.64, "nearest_O's_metals": "Zn at 2.07 Å (4 O), Zn at 2.16 Å (5 O), In at 2.23 Å (6 O)", "Bader_charge_e": 0.61}], "film's_change": {"furthest_move": "O by 0.78 Å", "move_over_0.5_Å": "2 O and 1 In", "bonds_broken": "1 In–O", "bonds_made": "1 In–O and 1 Zn–O"}, "over_the_lowest_eV": {"r²SCAN": 0.01, "HSE06": 0.0, "DD-PBE0": 0.0, "HISS": 0.0, "HSE06, relaxed": 0.0}, "share_of_the_defect's_time_in_r²SCAN": {"100 °C": "5%", "400 °C": "4%"}}, {"site": "O 94 (In2Zn2)", "hydrogen": [{"nearest_O_Å": 0.98, "next_O_Å": 1.89, "between_those_O_Å": 2.75, "nearest_O's_metals": "Zn at 1.98 Å (4 O), Zn at 2.12 Å (4 O), In at 2.25 Å (5 O)", "Bader_charge_e": 0.6}], "film's_change": {"furthest_move": "Zn by 1.01 Å", "move_over_0.5_Å": "1 Zn, 1 In and 1 O", "bonds_broken": "1 In–O and 2 Zn–O", "bonds_made": "2 In–O and 1 Zn–O"}, "over_the_lowest_eV": {"r²SCAN": 0.02, "HSE06": 0.2, "DD-PBE0": 0.19, "HISS": 0.23, "HSE06, relaxed": 0.21}, "share_of_the_defect's_time_in_r²SCAN": {"100 °C": "30%", "400 °C": "27%"}}], "lowest_way_across_in_r²SCAN": {"steps": 20, "sites": "O 125 (GaZn2), O 105 (InZn3), O 130 (InZn2), O 103 (InZn3), O 122 (InZn3), O 89 (In2Zn2), O 125 (GaZn2)"}, "limiting_steps": [{"step": "the proton turns on its O", "top": "a saddle", "sites": ["In2Zn2"], "H_moves_Å": 1.17, "film's_change": {"furthest_move": "O by 0.83 Å", "move_over_0.5_Å": "1 O", "bonds_broken": "2 In–O"}, "hydrogen": [{"nearest_O_Å": 0.966, "next_O_Å": 2.38, "between_those_O_Å": 3.13, "nearest_O's_metals": "Zn at 2.05 Å (5 O), Zn at 2.07 Å (4 O), In at 2.30 Å (5 O)", "Bader_charge_e": 0.55}], "atoms_within_3.5_Å_of_the_moving_H_xyz": "H 0.00 0.00 0.00; O -0.93 0.16 0.21; Zn -0.82 -1.23 1.74; In 1.11 0.82 -1.93; O 1.16 -1.30 -1.61; Zn -1.31 1.97 1.08; O 2.56 0.71 -0.34; O 0.48 1.94 1.98; O -1.06 -2.63 0.41; In -2.43 0.48 -1.50; O -0.78 0.40 -2.80; Zn -0.52 -1.63 -2.43; O 0.52 2.71 -1.21; O 0.49 -0.78 3.12; In 3.09 -1.39 -0.16; In 2.29 2.41 1.00", "imaginary_wavenumber_cm⁻¹": 169, "over_the_lowest_site_eV": {"r²SCAN": 0.9, "HSE06": 0.96, "DD-PBE0": 0.96, "HISS": 0.98, "HSE06, relaxed": 0.96}, "prefactor_from_r²SCAN's_lowest_site_THz": {"100 °C": 7.8, "200 °C": 9.1, "300 °C": 10.0, "400 °C": 11.0}, "share_of_the_network's_resistance_in_r²SCAN": {"100 °C": "31%", "400 °C": "7%"}}, {"step": "the proton moves to another O", "top": "a saddle", "sites": ["In2Zn2", "GaZn2"], "H_moves_Å": 0.78, "film's_change": {"furthest_move": "Zn by 0.82 Å", "move_over_0.5_Å": "1 Zn", "bonds_made": "1 Zn–O"}, "hydrogen": [{"nearest_O_Å": 1.208, "next_O_Å": 1.23, "between_those_O_Å": 2.4, "nearest_O's_metals": "Zn at 2.08 Å (4 O), Zn at 2.16 Å (5 O), In at 2.27 Å (5 O), In at 2.31 Å (6 O)", "Bader_charge_e": 0.59}], "atoms_within_3.5_Å_of_the_moving_H_xyz": "H 0.00 0.00 0.00; O 0.09 1.20 0.11; O -0.19 -1.18 0.27; Zn 0.15 0.20 1.94; Ga -1.93 -1.32 -0.47; Zn 1.47 -1.98 -0.31; O 1.83 -0.43 -1.64; In -1.58 1.63 -1.36; Zn 0.22 -0.45 -2.71; In 1.78 1.70 -1.38; O -2.82 0.35 -0.16; O -1.62 -1.04 -2.30; O 0.04 1.53 -2.69; O -1.59 -0.06 2.65; Zn -0.41 3.01 1.18", "imaginary_wavenumber_cm⁻¹": 770, "over_the_lowest_site_eV": {"r²SCAN": 0.94, "HSE06": 1.01, "DD-PBE0": 1.01, "HISS": 1.05, "HSE06, relaxed": 1.02}, "prefactor_from_r²SCAN's_lowest_site_THz": {"100 °C": 110.0, "200 °C": 59.0, "300 °C": 39.0, "400 °C": 30.0}, "share_of_the_network's_resistance_in_r²SCAN": {"100 °C": "17%", "400 °C": "17%"}, "sets_the_barrier_in": ["r²SCAN", "HSE06", "DD-PBE0", "HISS", "HSE06, relaxed"]}, {"step": "the proton moves to another O, with its O–H bond whole at the top", "top": "a saddle", "sites": ["InZn3", "GaZn2"], "H_moves_Å": 1.46, "film's_change": {"furthest_move": "Zn by 0.89 Å", "move_over_0.5_Å": "1 Zn", "bonds_broken": "1 Zn–O", "bonds_made": "1 Zn–O"}, "hydrogen": [{"nearest_O_Å": 0.986, "next_O_Å": 1.89, "between_those_O_Å": 2.68, "nearest_O's_metals": "Ga at 1.96 Å (4 O), Zn at 1.96 Å (4 O), Zn at 2.33 Å (4 O)", "Bader_charge_e": 0.6}], "atoms_within_3.5_Å_of_the_moving_H_xyz": "H 0.00 0.00 0.00; O -0.36 -0.81 0.44; O -0.11 1.86 0.33; O 1.60 0.05 -1.32; Zn -0.02 0.87 2.02; Zn 1.30 -1.78 0.04; Ga -2.16 -0.79 -0.33; Zn 0.07 0.08 -2.52; O -1.78 -0.51 -2.13; In 1.58 2.21 -1.14; In -1.73 2.16 -1.14; O -3.01 0.88 0.02; O -0.13 2.05 -2.50; O -1.73 0.47 2.78", "imaginary_wavenumber_cm⁻¹": 85, "over_the_lowest_site_eV": {"r²SCAN": 0.82, "HSE06": 0.87, "DD-PBE0": 0.87, "HISS": 0.92, "HSE06, relaxed": 0.88}, "prefactor_from_r²SCAN's_lowest_site_THz": {"100 °C": 3.3, "200 °C": 3.7, "300 °C": 4.0, "400 °C": 4.3}, "share_of_the_network's_resistance_in_r²SCAN": {"100 °C": "12%", "400 °C": "14%"}}], "long-range_barrier_eV": {"r²SCAN": 0.94, "HSE06": 1.01, "DD-PBE0": 1.01, "HISS": 1.05, "HSE06, relaxed": 1.02}, "its_range_across_methods": {"eV": 0.11, "percent_of_their_mean": 11}, "that_barrier_plus_the_lowest_site's_formation_energy_eV": {"r²SCAN": -0.19, "HSE06": -0.04, "DD-PBE0": 0.29, "HISS": 0.31, "HSE06, relaxed": 0.0}, "level_(+1/−1)_between_the_lowest_forms,_with_H⁻_alone_at_−1,_from_the_conduction_edge_eV": {"r²SCAN": 1.06, "HSE06": 0.95, "DD-PBE0": 0.62, "HISS": 0.58, "HSE06, relaxed": 0.91}, "that_level_with_the_lower_of_H⁻_and_a_hydroxyl_beside_two_trapped_electrons_eV": {"r²SCAN": 0.89, "HSE06": 0.75, "DD-PBE0": 0.43, "HISS": 0.47, "HSE06, relaxed": 0.69}, "methods_agree_on_that_one's_sign": true, "note_on_it": "In r²SCAN it rests on a shallow trap, whose electrons the band may take in a larger cell.", "diffusivity": {"100 °C": {"log10_of_D_in_cm²/s": {"r²SCAN": -14.0, "HSE06": -13.8, "DD-PBE0": -13.8, "HISS": -14.2, "HSE06, relaxed": -13.8}, "range_in_decades": 0.4, "log10_of_D_at_the_edge": "the same", "proton's_over_deuteron's_in_r²SCAN": 1.8}, "200 °C": {"log10_of_D_in_cm²/s": {"r²SCAN": -11.6, "HSE06": -11.3, "DD-PBE0": -11.3, "HISS": -11.6, "HSE06, relaxed": -11.3}, "range_in_decades": 0.3, "log10_of_D_at_the_edge": "the same", "proton's_over_deuteron's_in_r²SCAN": 1.6}, "300 °C": {"log10_of_D_in_cm²/s": {"r²SCAN": -9.9, "HSE06": -9.7, "DD-PBE0": -9.7, "HISS": -10.0, "HSE06, relaxed": -9.7}, "range_in_decades": 0.2, "log10_of_D_at_the_edge": "the same", "proton's_over_deuteron's_in_r²SCAN": 1.5}, "400 °C": {"log10_of_D_in_cm²/s": {"r²SCAN": -8.8, "HSE06": -8.6, "DD-PBE0": -8.7, "HISS": -8.8, "HSE06, relaxed": -8.6}, "range_in_decades": 0.2, "log10_of_D_at_the_edge": "the same", "proton's_over_deuteron's_in_r²SCAN": 1.5}}, "Arrhenius_fit_of_D": {"activation_energy_eV": {"r²SCAN": 0.86, "HSE06": 0.85, "DD-PBE0": 0.85, "HISS": 0.89, "HSE06, relaxed": 0.87}, "log10_of_D0_in_cm²/s": {"r²SCAN": -2.3, "HSE06": -2.2, "DD-PBE0": -2.3, "HISS": -2.2, "HSE06, relaxed": -2.1}}, "notes": ["The defect was undone at 87 minima of charge +1, and the film gained under 0.05 eV at each.", "At 2 of the converged sites and tops the run in relaxed HSE06 failed or moved away, so the HSE06 single point stands in, plus the others' mean change on relaxing."], "run_times": ["rough r²SCAN relaxations of a search, in our DFT code, 84 runs (162 atoms): 48 to 271 s each on 4 vCPUs (AMD EPYC, Intel Xeon).", "rough r²SCAN searches for saddles, from guesses or nudged elastic bands, with their descents, in our DFT code, 120 runs (163 atoms): 654 to 3,738 s each on 4 vCPUs (AMD EPYC).", "rough r²SCAN searches for saddles, from guesses or nudged elastic bands, with their descents, in our DFT code, 21 runs (163 atoms): 84 to 645 s each on 8 vCPUs (AMD EPYC, Intel Xeon).", "rough r²SCAN relaxations of a search, in our DFT code, 9 runs (162 atoms): 44 to 88 s each on 8 vCPUs (AMD EPYC, Intel Xeon).", "r²SCAN relaxation and single point, in our DFT code, 8 runs (163 atoms): 13 to 21 s each on one H200.", "single points in HSE06, DD-PBE0, HISS, with the search for lower states, in our DFT code, 20 runs (163 atoms): 36 to 51 s each on one H200.", "HSE06 relaxation and single point, in our DFT code, 8 runs (163 atoms): 20 to 31 s each on one H200.", "the whole cell's rough r²SCAN force constants, by finite differences, in our DFT code, 20 runs (163 atoms): 112 to 149 s each on one H200.", "r²SCAN saddle search and single point, in our DFT code, 12 runs (163 atoms): 13 to 19 s each on one H200.", "HSE06 saddle search and single point, in our DFT code, 11 runs (163 atoms): 26 to 48 s each on one H200.", "the molecule H₂ in each method, in our DFT code (2 atoms): 73 s on one H200.", "r²SCAN saddle search and single point, in our DFT code, 8 runs (163 atoms): 188 to 213 s each on 8 vCPUs (AMD EPYC).", "single points in HSE06, DD-PBE0, HISS, with the search for lower states, in our DFT code, 8 runs (163 atoms): 41 to 55 s each on one H100.", "HSE06 saddle search and single point, in our DFT code, 8 runs (163 atoms): 29 to 51 s each on one H100.", "the whole cell's rough r²SCAN force constants, by finite differences, in our DFT code, 8 runs (163 atoms): 125 to 159 s each on one H100."]}